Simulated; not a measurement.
{"formula": "Ni2.167Mn0.833V2O8", "space_group": "Cmce", "property": "random alloy", "of": {"alloy": "(Ni1-xMnx)3V2O8", "x": 0.278}, "method": {"name": "r²SCAN+U (U = 1.7 eV on Mn, 2.4 eV on Ni and 1 eV on V) on a special quasirandom cell of 78 atoms, at 0 K and without the entropy of mixing; the gap is HSE06's without spin–orbit coupling, from that cell's highest filled level to its lowest empty one", "program": "The DFT code, and icet 4.0 for the arrangement", "known_error": "In our tests on 44 magnetic insulators of 3d metals, HSE06 missed the measured gap, mostly an edge of absorption, by 0.7 eV on average, and was usually too wide."}, "notes": ["The gap is that of one small arrangement, whose outermost levels may lie on a few atoms, so it can differ in a larger cell.", "r²SCAN+U can choose the wrong magnetic order for an end member, or give one to a crystal that really has none.", "The distances are means over each shared site's 6 nearest atoms.", "Mn is spread evenly over 2 kinds of site, though real atoms may prefer one.", "The formation energy is relative to Mn's fitted energy, Ni's fitted energy, V's fitted energy and O₂'s fitted energy."], "values": {"band_gap_eV": 2.94, "mixing_energy_meV_per_atom": 3.8, "interaction_parameter_eV_per_shared_site": 0.082, "formation_energy_eV_per_atom": -2.004, "net_spin_moment_μB_per_atom": null, "mean_sizes_of_spin_moments_in_atomic_spheres_μB": {"Mn": 4.09, "Ni": 1.68}, "density_g_per_cm3": 4.68, "volume_Å3_per_atom": 11.0, "volume_above_vegards_law_percent": -0.2, "mean_nearest_neighbour_distances_Å": {"Ni–O": 2.07, "Mn–O": 2.14}}, "structure": {"cell": {"a": 5.996, "b": 11.488, "c": 8.305}, "sites": [[{"Ni": 0.722, "Mn": 0.278}, "4a", 0, 0, 0], [{"Ni": 0.722, "Mn": 0.278}, "8e", 0.25, 0.1318, 0.25], ["V", "8f", 0, 0.1234, 0.6186], ["O", "8f", 0, -0.0007, 0.2475], ["O", "8f", 0, 0.25, 0.2282], ["O", "16g", 0.231, 0.1187, 0.4998]], "relaxed_in": "r²SCAN+U", "starting_structure": "one between the relaxed Ni3V2O8 and Mn3V2O8, both begun in the structure of Ni3V2O8, which is a measured one from the Crystallography Open Database"}, "ground_state": {"method": "r²SCAN+U", "program": "dft", "energy_above_hull_meV_per_atom": 4}, "notes_on_the_results": {"notes": ["The cell's spins were started in the ferrimagnetic order that was found for Ni3V2O8, but any on Mn as they lie in Mn3V2O8. No other start was tried, so a lower state may exist, and a real alloy's spins may be disordered. The mixing energy is taken from each end member's own lowest state, which for Mn3V2O8 is ferrimagnetic.", "The cell's net moment of 0.01 μB per atom doesn't count as a value, since it depends on how this one arrangement shares the atoms between the two directions of spin.", "The structure is the supercell's average, in Ni3V2O8's symmetry, and the atoms lie up to 0.10 Å from its sites. A learned potential took the relaxation's first steps, and DFT finished it."]}, "run_times": {"this_property": ["The learned potential PET-OMat, first guess at the structure, which DFT may not use, 2 runs (26 atoms): 10 to 11 s each on 4 vCPUs.", "r²SCAN+U single point, 11 runs (26 atoms): from 9 s (45 k-points, light settings) to 3.4 min (160 k-points, spin-polarised) on 4 vCPUs, summing to 8.0 min.", "r²SCAN+U single point, 15 runs (spin-polarised, light settings): from 10 s (26 atoms, 45 k-points) to 37 s (52 atoms, 24 k-points) on 16 vCPUs, summing to 5.0 min.", "r²SCAN+U relaxation (26 atoms, 45 k-points, spin-polarised, 6 steps): 1.9 min on 4 vCPUs (AMD EPYC 7R43).", "r²SCAN+U single point with band energies (26 atoms, 160 k-points, bands at 64 k-points, spin-polarised): 2.6 min on 4 vCPUs (Intel Xeon Platinum 8259CL).", "r²SCAN+U single point with band energies, 2 runs (26 atoms, 160 k-points, spin-polarised): 17 s (bands at 27 k-points) and 31 s (bands at 17 k-points) on 16 vCPUs.", "r²SCAN+U single point, 6 runs (26 atoms, 36 k-points, spin-polarised): from 20 s to 34 s (light settings) on 4 vCPUs, summing to 2.8 min.", "r²SCAN+U single point, 19 runs (spin-polarised): from 6 s (26 atoms, 36 k-points, light settings) to 3.9 min (78 atoms, 48 k-points) on 16 vCPUs (Intel Xeon), summing to 9.0 min.", "r²SCAN+U relaxation, 4 runs (spin-polarised): from 13 s (26 atoms, 36 k-points, 5 steps) to 5.3 min (78 atoms, 3×3×3 k-mesh, 4 steps) on 16 vCPUs (Intel Xeon), summing to 6.2 min.", "r²SCAN+U single point with band energies, 5 runs (spin-polarised): from 20 s (26 atoms, 144 k-points, bands at 18 k-points) to 6.7 min (78 atoms, 48 k-points, bands at 39 k-points) on 16 vCPUs (Intel Xeon), summing to 13 min.", "The learned potential PET-OMat, relaxations of the shaken end members, with the choice of their supercell (78 atoms): 32 s on 4 vCPUs (Intel Xeon).", "icet and the learned potential PET-OMat, search for a special quasirandom structure, and its relaxation to start DFT from (78 atoms): 35 s on 4 vCPUs (Intel Xeon).", "HSE06 single point with band energies (78 atoms, 8 k-points, bands at 2 k-points, spin-polarised): 5.7 min on 32 vCPUs (Intel Xeon).", "Together these used 13 vCPU-hours.", "Its runs, timed or not, include those on its pure end members."]}}